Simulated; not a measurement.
{"formula": "RbKPt2O4", "space_group": "Amm2", "property": "orbital make-up of the electronic states", "method": {"name": "r²SCAN, with Löwdin's projections of the states", "program": "our DFT code", "known_error": "In our tests on 61 crystals, our DFT code and VASP agreed within 0.05 eV on a centre and 1 point on a share nine times in ten, but another choice of orbitals often changes a share by 10 to 60% of itself, and typically moves a centre by 0.1 eV, or by 0.3 for an early metal's d and 0.7 for a metal's p."}, "notes": ["Our DFT code projects the states on free atoms' orbitals, made orthogonal by Löwdin's method, and our own script averages over energy, so counts and shares are approximate.", "A shell's centre is the mean energy of the middle 80% of its filled states, over all its element's atoms, and its marks are the means around their 10% and 90% points. Its count includes its share of the bonds, so a formally empty shell has one too.", "What a shell has below the lowest energy that is counted, as in the 2s bands of N, O and F, is left out, so its count can be short.", "Energies are from the valence-band top, and states are counted down to −12 eV, or −17 for Rb 4p and K 3p. A shell may have gaps between its marks, so its centre is a mean and needn't be a level. Weight in a distant band can pull a mark far out, and the centre too.", "The shares of the highest filled and the lowest empty state are means over any states that are degenerate with them. Those within 0.3 eV can differ, since a flatter band nearby can outweigh that state.", "The rest of the states lies in shells that aren't named, such as most elements' outer s, or in no orbital, as between the atoms. Most metals' empty p shells aren't projected on, so their neighbours' counts and shares take in part of that weight.", "These states are calculated without spin–orbit coupling, which would split Pt 5d and Rb 4p.", "The remaining notes are on the crystal's structure and ground state.", "The magnetic orders were compared without spin–orbit coupling, which is strong on Pt, and can change which is lowest.", "r²SCAN can choose the wrong magnetic order, or give one to a crystal that really has none."], "caution": "The crystal's structure or ground state is in some doubt; see the notes after the results.", "values": {"filled_shells": {"Rb 4p": {"electrons_per_atom": 6.0, "centre_eV": -10.28, "lower_mark_eV": -10.3, "upper_mark_eV": -10.0}, "K 3p": {"electrons_per_atom": 6.0, "centre_eV": -13.32, "lower_mark_eV": -13.3, "upper_mark_eV": -13.3}, "Pt 5d": {"electrons_per_atom": 8.0, "centre_eV": -2.9, "lower_mark_eV": -6.4, "upper_mark_eV": -0.5}, "O 2p": {"electrons_per_atom": 4.9, "centre_eV": -3.81, "lower_mark_eV": -6.5, "upper_mark_eV": -0.8}}, "shares_within_0.3_eV_of_the_valence_band_top_percent": {"Pt 5d": 50, "O 2p": 48, "the rest": 3}, "shares_within_0.3_eV_of_the_conduction_band_bottom_percent": {"O 2p": 52, "Pt 5d": 45, "the rest": 3}, "shares_of_the_highest_filled_state_percent": {"O 2p": 49, "Pt 5d": 48, "the rest": 3}, "shares_of_the_lowest_empty_state_percent": {"O 2p": 51, "Pt 5d": 47, "the rest": 3}}, "structure": {"cell": {"a": 6.048, "b": 4.659, "c": 11.768}, "sites": [["Rb", "2a", 0, 0, 0], ["K", "2b", 0.5, 0, 0.3967], ["Pt", "2a", 0, 0, 0.7], ["Pt", "2b", 0.5, 0, 0.6946], ["O", "4c", 0.2481, 0, 0.59], ["O", "4c", 0.2582, 0, 0.8041]], "relaxed_in": "r²SCAN", "starting_structure": "a calculated one from the Open Quantum Materials Database"}, "ground_state": {"method": "r²SCAN", "program": "our DFT code", "energy_above_hull_meV_per_atom": 33, "magnetic_order": "antiferromagnetic"}, "notes_on_the_results": {"notes": ["The highest energy at which Rb 4p holds most of the states is −10.19 eV, and the next band begins 3.10 eV above that. The highest energy at which K 3p holds most of the states is −13.24 eV, and the next band begins 2.85 eV above that.", "The remaining notes are on the crystal's structure and ground state.", "A non-collinear magnetic order, of which none was calculated, is likely to be lower.", "Without a U, the gap in r²SCAN of a compound with moments on an open d shell can be several times too narrow."]}, "run_times": {"this_property": ["Our DFT code, r²SCAN single point with density of states (16 atoms, 80 k-points, 640-point k-mesh for the density of states, spin-polarised): 2.8 min on 16 vCPUs (Intel Xeon)."]}}